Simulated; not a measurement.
{"formula": "La5CoIn", "space_group": "P4/mmm", "property": "plasma frequency and Fermi velocity", "method": {"name": "r²SCAN", "program": "The DFT code and BoltzTraP2 26.3.1", "known_error": "In our tests on 28 metals, its plasma frequencies missed the measured ones by 13% in the median and were mostly too high, most of all in the magnets Fe and FeSn, at 1.7 and 2.6 times the measured."}, "notes": ["BoltzTraP2 interpolated the bands from 2190 irreducible k-points. The sums over the Fermi surface are at 300 K, without spin–orbit coupling. The plasma frequency is Drude's, unscreened. All electrons are taken to have one mean free path λ, which isn't calculated. Correlations that make electrons heavier are left out.", "These are the figures of the magnetic order that is given, and can change much with that order.", "The remaining notes are on the crystal's structure and ground state.", "r²SCAN puts the magnetic metals Cr, Fe and Co too low in energy beside many of their compounds, so one that has been made can seem unstable, most of all where that element is among its competing phases.", "r²SCAN can give a metal moments that are too large, or that the real one lacks, and can choose the wrong order."], "structure": {"cell": {"a": 5.083, "c": 8.247}, "sites": [["La", "1a", 0, 0, 0], ["La", "4i", 0, 0.5, 0.307], ["Co", "1b", 0, 0, 0.5], ["In", "1c", 0.5, 0.5, 0]], "relaxed_in": "r²SCAN", "starting_structure": "a calculated one from the Alexandria database"}, "values": {"plasma_frequency_eV": 2.11, "rms_fermi_velocity_1e5_m_per_s": 2.04, "resistivity_times_mean_free_path_1e-16_ohm_m2": 24.9, "lowest_plasma_frequency_eV": 2.0, "highest_plasma_frequency_eV": 2.16, "resistivity_times_mean_free_path_along_best_axis_1e-16_ohm_m2": 23.8, "resistivity_times_mean_free_path_along_worst_axis_1e-16_ohm_m2": 27.5}, "ground_state": {"method": "r²SCAN", "program": "dft", "energy_above_hull_meV_per_atom": 64, "magnetic_order": "antiferromagnetic"}, "notes_on_the_results": {"notes": ["The plasma frequency is 2.16 eV in the ab plane and 2.00 along c, with a root mean square of 2.11. On their own k-mesh, these sums have 1.24 states per eV and atom at the Fermi level.", "The resistivity times λ is 23.8 × 10⁻¹⁶ Ω m² in the ab plane and 27.5 along c, with a harmonic mean of 24.9."]}, "run_times": {"this_property": ["r²SCAN single point with band energies, 15 runs (14 atoms, 200 k-points, spin-polarised): from 28 s (bands at 30 k-points) to 1.9 min (bands at 420 k-points) on 16 vCPUs (AMD EPYC), summing to 20 min.", "BoltzTraP2, band interpolation and Boltzmann transport, 6 runs (14 atoms, 20 bands): from 4 s (30 irreducible k-points) to 47 s (2,190 irreducible k-points) on 4 vCPUs (AMD EPYC), summing to 78 s.", "Together these used 5.4 vCPU-hours."]}}